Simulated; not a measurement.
{"title": "GeH₂(g) → GeH₂*, at the two atoms of one dimer (bare Ge and bare Ge) on otherwise Cl-covered Ge(001)-2×1", "sort": "addition to dangling bonds", "process": "epitaxy on Ge from the vapour, or its doping, pretreatment or contamination", "equation": "GeH₂(g) → GeH₂*", "surface": "Cl-covered Ge(001)-2×1: rows of dimers, eight to a cell. Each dangling bond bears Cl, except at the reacting site. The site is the two atoms of one dimer (Ge and Ge), which are bare. What it costs to uncover a site isn't counted. In the equation, * marks a group on the surface.", "molecules": ["germylene"], "series": [{"series": "addition to dangling bonds, as the reaction changes (crystal: Ge; face: (001)-2×1; cover of the other sites: Cl; at the two atoms of one dimer (bare Ge and bare Ge))", "what_changes": "the reaction", "here": "GeH₂(g) → GeH₂*"}, {"series": "addition to dangling bonds, as the crystal changes (reaction: GeH₂(g) → GeH₂*; face: (001)-2×1; cover of the other sites: Cl; site: the two atoms of one dimer)", "what_changes": "the crystal", "here": "Ge, at the two atoms of one dimer (bare Ge and bare Ge)"}, {"series": "addition to dangling bonds, as the cover of the other sites changes (reaction: GeH₂(g) → GeH₂*; crystal: Ge; face: (001)-2×1; at the two atoms of one dimer (bare Ge and bare Ge))", "what_changes": "the cover of the other sites", "here": "Cl"}], "method": {"slab": "The slab has 7 atomic layers, and was built at the bulk's r²SCAN+rVV10 lattice constants. Its lowest two layers are held, as is the underside's ending of H. The top's reconstruction and cover were chosen, and weren't tested against others. For this record DFT relaxed all but the 64 held atoms of the slab's 158 (Ge₁₁₂H₃₂Cl₁₄), in a periodic cell of 16.00 by 16.00 Å at 90° (2.56 nm²) that is 27.5 Å high.", "dft": "Plane-wave PAW DFT in our DFT code, with a cutoff of 510 eV (around which the plane waves fade out), the single k-point (0.25, 0.25), Gaussian smearing of 0.02 eV and a dipole correction. Each gas is one molecule in a box, at the same cutoff. Structures were converged on r²SCAN+rVV10's own forces, to 0.03 eV/Å unless a doubt says otherwise, by our optimiser, in which a learned potential only chooses the next point. Each energy is then a single point with a search for lower electronic states, magnetic ones included. The values in HSE06-D3(BJ), rev-vdW-DF2 and RPBE are such single points on r²SCAN+rVV10's structures, and not those methods' own minima or saddles. RPBE has no dispersion term, so can put a state that dispersion binds, as it does a large adsorbed molecule, far too high.", "search": "Paths were searched with the potential PET-MAD (PET-MAD-S 1.6, learned from r²SCAN without spin), with D3(BJ) added. From 1 choice of reacting atoms it relaxed 109 poses with the bonds half made, tried to climb from 5 of them to saddles, and drove the bonds from 10 other starts, and found 11 paths, repeats included. One of the lowest paths was then tried in DFT. A lower path, or another reaction altogether, may exist. Any barrier between the gas and the path's start wasn't searched for in DFT.", "clusters": "A value “on a cluster” is the slab's in HSE06-D3(BJ), plus the named method's less HSE06-D3(BJ)'s on H14Ge10, which is cut from each structure around the reacting atoms, with H on its 12 cut bonds. A gas is its own cluster. Those runs are our DFT code's, all-electron and scalar-relativistic, with the functionals in x2c-TZVPPall with added diffuse functions, and with no counterpoise correction. Whatever the cluster leaves out, such as most of a molecule's binding by dispersion, stays the hybrid's. As a test of the cut, the change from r²SCAN+rVV10 to HSE06-D3(BJ) in the reaction energy differs by 0.01 eV between cluster and slab, or 0% of that value.", "zero_point_terms": "They are harmonic, from the vibrations of 9 atoms at and around the reacting bonds, with all the others held. Each is for r²SCAN+rVV10's own states, and needn't suit a method whose value is between others."}, "known_errors": ["This sort of step missed our check against measurements. Against the measured activation energy of acetylene's sticking on Si(001), with zero-point terms added and the lowest of our mechanisms, r²SCAN+rVV10 was 0.50 eV too low (311% of its size). On the same structures the error was 0.48 eV (302%) in HSE06-D3(BJ), 0.41 eV (255%) in rev-vdW-DF2, 0.01 eV (6%) in RPBE. An apparent activation energy of sticking is only a rough measure of the saddle's energy from the gas.", "In 94 random steps of this kind, a second search with two to four times the tries found a path more than 0.1 eV lower, or one with no barrier, in 6, where barriers averaged 1.0 eV. Six slower ones hadn't ended, and neither search can find a mechanism that wasn't among its routes.", "On our structures, mostly of non-metals, VASP's single points repeated 133 of r²SCAN+rVV10's barriers to 0.008 eV on average (1% of their mean size), and 159 reaction energies to 0.012 eV (1%). A finer k-mesh moved such values by under 0.01 eV on average (under 1%), and by 0.17 eV at most.", "Energies are electronic ones, extrapolated to no smearing, with no zero-point, thermal or entropy terms and no spin–orbit coupling. They hold for this slab and coverage, and the slab's size wasn't varied for this case."], "reacting_bonds": {"site_and_mechanism": "the Ge atom bridges the two sites", "bonds_to_form": ["Ge159–Ge11", "Ge159–Ge12"]}, "outcome": "No barrier was found along this path. DFT followed it downhill to the reacted state. It starts 0.36 eV below the reactants apart, with the gas's nearest atom 3.9 Å from one of the surface's.", "values": [{"quantity": "barrier from the path's start to its end", "definition": "No saddle was found, in r²SCAN+rVV10. The other methods didn't test that.", "eV": {"r²SCAN+rVV10": 0.0}}, {"quantity": "reaction energy", "definition": "The energy of the path's end less that of the reactants apart. It's negative where the step releases energy. The product is the minimum in which this path ends, and may not be the lowest.", "eV": {"r²SCAN+rVV10": -2.8, "HSE06-D3(BJ)": -2.75, "rev-vdW-DF2": -2.19, "RPBE": -1.73, "ωB97M-V on a cluster": -2.48}, "agreement": "The slab's 3 methods with dispersion agree on the sign, and span 0.61 eV, or 22% of r²SCAN+rVV10's value. RPBE, without dispersion, has the same sign as r²SCAN+rVV10.", "zero_point_term_to_add_eV": {"r²SCAN+rVV10": 0.14}}], "states": {"about": "All of these are r²SCAN+rVV10's, unless a key names another method. An atom's number is its place in the cell, and a bonded neighbour is any atom within about 1.3 times the sum of the covalent radii, which at a saddle can be a mere contact. Energies count from the surface before the step, with any arriving gas far away. Stiff vibrations are the harmonic ones above 1300 cm⁻¹, of the atoms around the reacting bonds alone. Bader's charges are left out where their basins were doubtful, and on a slab with covalent bonds between like atoms, where their signs can mislead. Löwdin's are on another scale, and are too positive by the electrons that their orbitals miss, as their mean shows. A slab's gap and edges are those of the whole thin slab at its k-points, surface states and underside included, so they aren't the material's own. Those points omit Γ, so they can overstate even the slab's gap, and serve only to compare states. Where a molecule has no bound empty level, its LUMO is a state of its box. The dipole is the whole cell's, and is positive where its positive end is on top.", "in_order": [{"state": "the surface before the step", "is": "a minimum", "bonded_neighbours_Å": {"Ge11": "Ge23 2.43, Ge27 2.44, Ge12 2.53", "Ge12": "Ge11 2.53, Ge28 2.53, Ge24 2.53"}, "loewdin_charges_e": {"Ge11": 0.26, "Ge12": 0.01, "mean of all atoms": 0.03}, "gap_eV": {"r²SCAN+rVV10": 1.1, "HSE06-D3(BJ)": 1.51}, "band_edges_from_the_vacuum_eV": {"r²SCAN+rVV10": {"highest_filled": -6.46, "lowest_empty": -5.36}, "HSE06-D3(BJ)": {"highest_filled": -6.7, "lowest_empty": -5.19}}, "dipole_e_Å": -1.9}, {"state": "the arriving gas", "is": "a molecule of GeH₂", "stiff_vibrations_per_cm": [1905, 1916], "bonded_neighbours_Å": {"Ge159": "H160 1.59, H161 1.59"}, "loewdin_charges_e": {"Ge159": 0.25, "mean of all atoms": 0.04}, "homo_lumo_gap_eV": {"r²SCAN+rVV10": 2.47, "HSE06-D3(BJ)": 3.18}}, {"state": "the path's start", "is": "no minimum, but the point from which DFT's free relaxation began, as the potential's search placed it", "energy_eV": -0.36, "lengths_Å": {"Ge159–Ge11": 4.11, "Ge159–Ge12": 3.89}}, {"state": "the path's end", "is": "a minimum", "energy_eV": -2.8, "lengths_Å": {"Ge159–Ge11": 2.43, "Ge159–Ge12": 2.43}, "stiff_vibrations_per_cm": [2118, 2162], "bonded_neighbours_Å": {"Ge11": "Ge27 2.43, Ge23 2.43, Ge159 2.43, Ge12 2.57", "Ge12": "Ge28 2.43, Ge24 2.43, Ge159 2.43, Ge11 2.57", "Ge159": "H160 1.52, H161 1.52, Ge12 2.43, Ge11 2.43"}, "loewdin_charges_e": {"Ge11": -0.03, "Ge12": -0.03, "Ge159": 0.32, "mean of all atoms": 0.03}, "gap_eV": {"r²SCAN+rVV10": 1.63, "HSE06-D3(BJ)": 2.0}, "dipole_e_Å": -1.69}]}, "structures": {"about": "Positions in Å of the reacting groups and the atoms that hold them, with the vacuum along +z. The slab is periodic in its plane, so two bonded atoms may be printed a cell apart. The minima and saddles are r²SCAN+rVV10's.", "the path's start": "Ge11 9.07 8.00 15.15; Ge12 11.50 8.00 15.88; Ge23 8.08 6.01 14.12; Ge24 11.90 6.16 14.18; Ge27 8.08 9.99 14.12; Ge28 11.90 9.85 14.17; Ge159 9.53 8.09 19.24; H160 10.21 7.11 20.26; H161 10.20 9.38 19.86", "the path's end": "Ge11 8.72 8.00 15.32; Ge12 11.29 8.00 15.32; Ge23 8.10 6.01 14.08; Ge24 11.90 6.01 14.08; Ge27 8.10 9.99 14.08; Ge28 11.90 9.99 14.08; Ge159 10.01 8.00 17.39; H160 10.01 6.71 18.19; H161 10.01 9.30 18.18"}, "run_times": ["relaxations with the learned potential PET-MAD and D3(BJ) (158 atoms): 47 s on 8 vCPUs (AMD EPYC).", "r²SCAN+rVV10 relaxation in our DFT code, with the learned potential PET-MAD choosing the steps, 3 runs (158 atoms): 113 to 120 s each on 16 vCPUs (AMD EPYC).", "r²SCAN+rVV10 single point in our DFT code, with a search for lower electronic states, 5 runs (158 to 161 atoms): 208 to 747 s each on 16 vCPUs (AMD EPYC, AMD EPYC 9755).", "search for the step's paths with the learned potential PET-MAD and D3(BJ) (161 atoms): 1,717 s on 16 vCPUs (AMD EPYC).", "r²SCAN+rVV10 relaxation of a molecule in our DFT code, with the learned potential PET-MAD choosing the steps (3 atoms): 18 s on 8 vCPUs (AMD EPYC).", "r²SCAN+rVV10 single point of a molecule in our DFT code, with a search for lower electronic states (3 atoms): 21 s on 8 vCPUs (AMD EPYC).", "r²SCAN+rVV10 search for saddles and their ends in our DFT code, with the learned potential PET-MAD choosing the steps (161 atoms): 630 s on 16 vCPUs (AMD EPYC).", "rev-vdW-DF2 single point of a molecule in our DFT code, with a search for lower electronic states (3 atoms): 18 s on 8 vCPUs (AMD EPYC).", "RPBE single point of a molecule in our DFT code, with a search for lower electronic states (3 atoms): 14 s on 8 vCPUs (AMD EPYC).", "HSE06-D3(BJ) single point of a molecule in our DFT code, with a search for lower electronic states (3 atoms): 18 s on 8 vCPUs (AMD EPYC).", "rev-vdW-DF2 single point in our DFT code, with a search for lower electronic states, 2 runs (158 to 161 atoms): 143 to 262 s each on 16 vCPUs (AMD EPYC).", "RPBE single point in our DFT code, with a search for lower electronic states, 2 runs (158 to 161 atoms): 155 to 335 s each on 16 vCPUs (AMD EPYC).", "HSE06-D3(BJ) single point in our DFT code, with a search for lower electronic states (158 atoms): 40 s on one H200.", "HSE06-D3(BJ) single point in our DFT code, with a search for lower electronic states (161 atoms): 1,100 s on 32 vCPUs (AMD EPYC).", "r²SCAN+rVV10 force constants by finite differences in our DFT code, 2 runs (158 to 161 atoms): 837 to 2,119 s each on 16 vCPUs (AMD EPYC, Intel Xeon 6975P-C).", "r²SCAN+rVV10 force constants by finite differences in our DFT code (3 atoms): 59 s on 8 vCPUs (Intel Xeon).", "single points of a molecule or a capped cluster in HSE06-D3(BJ), ωB97M-V, r²SCAN+rVV10, in a triple-zeta basis, in our DFT code, 2 runs (3 to 21 atoms): 6 to 35 s each on 8 vCPUs (AMD EPYC, Intel Xeon).", "single points of a molecule or a capped cluster in HSE06-D3(BJ), ωB97M-V, r²SCAN+rVV10, in a triple-zeta basis, in our DFT code (24 atoms): 33 s on 16 vCPUs (AMD EPYC)."]}